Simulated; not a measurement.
{"formula": "CoCl2·4H2O", "space_group": "P2_1/c", "property": "Bader charges", "method": {"name": "r²SCAN+U+rVV10 (U = 2.3 eV on Co), with Bader's analysis of the density", "program": "our DFT code", "known_error": "In our tests on over 100 crystals, our DFT code's and VASP's mean charges of an element differed by 0.01 e in the median, and by about 0.3 e at most, in perchlorates, where our DFT code's match a calculation with all the electrons."}, "notes": ["A Bader charge is not an oxidation state: in a salt it's usually smaller, and in an alloy it also counts how the atoms share the space.", "Our own script averages the atoms' charges, and gives any maximum of the density on a bond between two like atoms of a non-metal or metalloid to those atoms.", "The remaining notes are on the crystal's structure and ground state.", "In our tests on oxides, the gap in r²SCAN with a U missed measured ones by 0.5 eV on average, and was about as often too wide as too narrow.", "r²SCAN+U+rVV10 can choose the wrong magnetic order, or give one to a crystal that really has none."], "caution": "The crystal's structure or ground state is in some doubt; see the notes after the results.", "structure": {"cell": {"a": 5.943, "b": 9.098, "c": 11.502, "beta": 110.18}, "sites": [["Co", "4e", 0.2484, 0.1679, 0.238], ["O", "4e", 0.036, 0.6188, 0.1948], ["O", "4e", 0.1696, 0.527, 0.6392], ["O", "4e", 0.4941, 0.0343, 0.3704], ["O", "4e", 0.4869, 0.7261, 0.3352], ["H", "4e", -0.0014, 0.1557, 0.3899], ["H", "4e", 0.0095, 0.5658, 0.5978], ["H", "4e", 0.0516, 0.5126, 0.1856], ["H", "4e", 0.2839, 0.5764, 0.6086], ["H", "4e", 0.3243, 0.6902, 0.289], ["H", "4e", 0.3745, 0.5648, 0.0565], ["H", "4e", 0.4766, 0.1933, 0.0789], ["H", "4e", 0.4958, 0.0714, 0.642], ["Cl", "4e", 0.0325, 0.6925, 0.9306], ["Cl", "4e", 0.3519, 0.1348, 0.8877]], "relaxed_in": "r²SCAN+U+rVV10 (U = 2.3 eV on Co)", "starting_structure": "a calculated one from the Materials Project"}, "values": {"mean_charges_e": {"Co": 1.43, "O": -1.25, "H": 0.63, "Cl": -0.73}, "mean_basin_volumes_Å3": {"Co": 9.7, "O": 15.7, "H": 1.9, "Cl": 28.9}}, "ground_state": {"method": "r²SCAN+U+rVV10", "program": "our DFT code", "energy_above_hull_meV_per_atom": 0, "magnetic_order": "antiferromagnetic", "kind_of_order_is_decided_in_this_method": false}, "notes_on_the_results": {"notes": ["The remaining notes are on the crystal's structure and ground state.", "The magnetic order is undecided, since the lowest states are too close to rank with confidence."]}, "run_times": {"this_property": ["Our DFT code, r²SCAN+U+rVV10 single point with Bader charges (60 atoms, 72 k-points, spin-polarised): 2.7 min on 16 vCPUs (Intel Xeon)."]}}